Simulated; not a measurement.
{"formula": "PtHg2", "space_group": "P4/mmm", "property": "relaxed structure and ground state", "method": {"name": "LDA", "program": "dft", "in_general": "The crystal is relaxed with density functional theory in a plane-wave PAW code, using LDA, the local density approximation, with spin. DFT starts from a learned potential's guess (PET-MAD or PET-OMat) where that lies near the starting structure, and from the starting structure too where the guess goes far. A few collinear magnetic orders are tried wherever a moment survives, and the relaxation keeps the starting symmetry unless such an order lowers it. All this is at 0 K, for perfectly ordered crystals, without zero-point energy, spin–orbit coupling, a Hubbard U or long-range dispersion forces.", "caveats": ["Its PAW files were made for PBE, and in tests two programs' LDA formation energies typically differed by 0.01 eV per atom, and by 0.02 in oxides."]}, "values": {"volume_Å3_per_atom": 21.14, "density_g_per_cm3": 15.61, "formation_energy_eV_per_atom": -0.107, "band_gap_eV": 0.0, "magnetic_order": "none"}, "structure": {"cell": {"a": 4.671, "c": 2.907}, "sites": [["Pt", "1a", 0, 0, 0], ["Hg", "2e", 0, 0.5, 0.5]], "relaxed_in": "LDA", "starting_structure": "a measured one from the Crystallography Open Database", "before_relaxation": {"space_group": "P4/mmm", "cell": {"a": 4.687, "c": 2.913}, "sites": [["Pt", "1a", 0, 0, 0], ["Hg", "2e", 0, 0.5, 0.5]]}}, "measured": ["Measured at an unlisted temperature: a = 4.687 Å and c = 2.913 Å (Monatshefte für Chemie 84, 211, 1953; COD 1523216). The relaxed volume is 0.9% smaller."], "notes_on_the_results": {"notes": ["Relaxed PtHg₂: space group P4/mmm, 3 atoms in the primitive cell, 21.14 Å³ per atom, 15.61 g/cm³", "Neighbours: Pt has 8 Hg at 2.75 Å and 2 Pt at 2.91 Å. Hg has 4 Pt at 2.75 Å and 6 Hg (2 at 2.91 and 4 at 3.30 Å).", "Formation energy: −0.107 eV per atom, from fcc Pt (space group Fm-3m) and solid Hg (space group R-3m).", "Magnetism: no moments. No lower state came from starting with parallel spins.", "Band gap (LDA): none, so it is a metal. The density of states at the Fermi level, averaged over about 0.1 eV, is 0.30 per eV per atom."]}, "run_times": {"this_calculation": ["LDA single point, 4 runs (3 atoms): from 1 s (504 k-points, light settings) to 7 s (128 k-points, spin-polarised) on 4 vCPUs, summing to 17 s.", "LDA relaxation, 2 runs (3 atoms, 5 steps): 7 s (576 k-points) and 25 s (3,136 k-points) on 4 vCPUs (AMD EPYC).", "LDA single point with band energies (3 atoms, 648 k-points, bands at 318 k-points): 11 s on 4 vCPUs (Intel Xeon).", "Together these used 4.0 vCPU-minutes."]}}